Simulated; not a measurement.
{"series": "Ag in place of Zn at the dislocations of ZnS", "what_changes": "the dislocation", "about": "These values are gathered from the members' own records, and the series may have further members that aren't given here. A pair of members is compared in the methods that have both. The methods disagree on it if two put it in opposite orders, each by more than any stated margin, and it's otherwise too close to tell if one is within that margin. Signs are counted likewise. A percentage is null where the mean size is within the margin. Agreement between methods doesn't show that they're right.", "quantities": [{"quantity": "the binding energy at the best place found, with the Fermi level at mid-gap unless a note says otherwise, in eV (positive for attraction)", "methods_and_checks": ["Plane-wave PAW DFT, on periodic arrays of dislocations 1 to 4 nm apart. r²SCAN relaxed the structures, and the other methods are single points. This kind of calculation missed its small check against measurements. In Si, r²SCAN binds neutral O 44% and neutral B 90% more strongly than measured, and neutral Au 53% more weakly, though measurements average over sites. A weaker check of sites, mostly against images of nitride alloys, passed with 9 of 10: in eight cases in GaN, AlN and diamond (four from one experiment) r²SCAN puts the solute on the observed side of the core, as its size alone would, and in GaN it picks the dislocation that gathers more Al, but not the one that gathers more Mg. Binding energies in other hosts, and the charge levels, are unchecked."], "members": [{"member": "30° Shockley partial (S core)", "note": "Its charge is +1 at the core and −1 in the perfect crystal. Its record lists doubts.", "dielectric-dependent r²SCAN hybrid": 0.0}, {"member": "30° Shockley partial (Zn core)", "note": "Its charge is −1 at the core and −1 in the perfect crystal. Its record lists doubts."}, {"member": "perfect screw dislocation (shuffle set)", "note": "Its charge is −1 at the core and −1 in the perfect crystal.", "r²SCAN": 0.62, "HSE06": 0.59, "dielectric-dependent r²SCAN hybrid": 0.63}]}]}